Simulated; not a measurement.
{"formula": "Tl2MnF8", "space_group": "P-1", "property": "magnetic ground state among collinear orders", "method": {"name": "r²SCAN+U (U = 1.7 eV on Mn)", "program": "dft", "known_error": "On oxides and halides with a U in our tests, it told rightly whether a magnet has a net moment or is an antiferromagnet in 158 of 184, missed measured ordered moments by 0.3 μB on average, and gave an order to 10 of 11 that really have none. Its competing phases and elements may have used any of our builds. Put on one zero, their energies agreed within 0.13 meV per atom in nine of ten, but about one magnetic run in fifty ended in another state."}, "notes": ["The moments are spins alone, and a site's is that within a sphere whose radius is about 0.4 of its atom's shortest bond.", "The values with spin–orbit coupling rest on a further run, with no atom moved and the spins started along c. All the others leave it out."], "caution": "Some of these results are doubtful; see the notes after them.", "structure": {"cell": {"a": 4.418, "b": 5.735, "c": 6.626, "alpha": 71.16, "beta": 83.94, "gamma": 77.74}, "sites": [["Tl", "2i", 0.1748, 0.6701, 0.6402], ["Mn", "1a", 0, 0, 0], ["F", "2i", 0.1589, 0.9576, 0.3269], ["F", "2i", 0.1705, 0.317, 0.8762], ["F", "2i", 0.2888, 0.4035, 0.4333], ["F", "2i", 0.3449, 0.791, 0.8721]], "relaxed_in": "r²SCAN+U (U = 1.7 eV on Mn)", "starting_structure": "a calculated one from the Alexandria database"}, "values": {"magnetic_order": "antiferromagnetic", "kind_of_order_is_decided_in_this_method": true, "net_moment_μB_per_formula_unit": 0.0, "site_moments_μB": {"Mn": [4.05, -4.05]}, "with_spin_orbit": {"sizes_of_spin_moments_μB": {"Mn": 4.05}}, "without_it_on_the_same_k_points": {"sizes_of_spin_moments_μB": {"Mn": 4.05}}, "list_of_orders": [{"order": "the ground state's order (spins opposed in all of the Mn–Mn pairs at 4.42 Å, none at 5.73 Å and all at 6.63 Å)", "energy_meV_per_magnetic_atom": -8.2}, {"order": "spins opposed in all of the Mn–Mn pairs at 4.42 Å, none at 5.73 Å and none at 6.63 Å", "energy_meV_per_magnetic_atom": -6.0}, {"order": "spins opposed in none of the Mn–Mn pairs at 4.42 Å, none at 5.73 Å and all at 6.63 Å", "energy_meV_per_magnetic_atom": -5.9}, {"order": "spins opposed in all of the Mn–Mn pairs at 4.42 Å, all at 5.73 Å and all at 6.63 Å", "energy_meV_per_magnetic_atom": -4.5}, {"order": "parallel spins", "energy_meV_per_magnetic_atom": 0}]}, "ground_state": {"method": "r²SCAN+U", "program": "dft", "energy_above_hull_meV_per_atom": 85}, "notes_on_the_results": {"notes": ["By their coarse meshes of k-points, the list's energies can be several meV off.", "Spins are opposed in all of the Mn–Mn pairs at 4.42 Å and in none at 5.73 Å. The spins form alternating (101) layers, 3.6 Å apart.", "This is the lowest state found from eight collinear starts. The list's distances and energies, per Mn, are from rougher runs with fewer k-points, on the structure relaxed from parallel spins. With the full k-points, and relaxed only where that promised a gain, this state lies 6.6 meV per Mn below parallel spins. Relaxing this order promised next to no gain, so its structure is the one to which the parallel start relaxed. The list leaves out further states, from −4.2 up.", "The electrons with a U may settle in several states, and this is the lowest that a search found in this cell.", "The crystal comes out as a metal with its U, which suits insulators: a U favours moments, and an order of charges or orbitals that would open a gap can be missed."]}}